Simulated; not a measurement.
{"formula": "NaNi2Mo2O10H3", "space_group": "C2/m", "property": "relaxed structure and formation energy", "method": {"name": "r²SCAN+U (U = 2.4 eV on Ni and 2.7 eV on Mo)", "program": "dft", "known_error": "On oxides and halides with a U in our tests, it missed measured formation enthalpies by 0.03 eV per atom and volumes by 1% on average. Its competing phases and elements may have used any of our builds. Put on one zero, their energies agreed within 0.13 meV per atom in nine of ten, but about one magnetic run in fifty ended in another state."}, "notes": ["A learned potential took the relaxation's first steps, and DFT finished it. No distortion of lower symmetry was looked for, except any that an order of spins or orbitals brings, so the crystal may be unstable against one.", "The hull is built from a list of measured and predicted phases of these elements, in the same method. Most of those were relaxed by a learned potential and then loosely by DFT, which in a few left the potential's cell as it was.", "The energies of the metals with a U, and of O₂, F₂ and Cl₂, each have a shift that is fitted to measured formation enthalpies.", "A label such as O1 counts that element's sites, in the structure's order.", "The formation energy is relative to bcc Na, Ni's fitted energy, Mo's fitted energy, O₂'s fitted energy and H₂ molecules.", "Our list of phases has no other structure of this formula, so none was compared.", "The relaxed crystal is itself among the listed phases, one from the Materials Project.", "Its gap is called direct or indirect in the zone of the magnetic cell, which is twice as large as the crystal's primitive cell and folds its bands.", "In our tests on oxides of divalent Mn or Ni, the gap in r²SCAN with a U was mostly too narrow, by up to 1.8 eV.", "r²SCAN+U can choose the wrong magnetic order, or give one to a crystal that really has none."], "values": {"formation_energy_eV_per_atom": -1.664, "energy_above_hull_meV_per_atom": 0, "band_gap_eV": 3.41, "gap_is_direct": true, "least_direct_gap_eV": 3.41, "density_g_per_cm3": 4.16, "volume_Å3_per_atom": 11.0, "magnetic_order": "antiferromagnetic", "kind_of_order_is_decided_in_this_method": true, "net_moment_μB_per_formula_unit": 0.0, "dimensions_of_bonding": 3, "is_polar": false, "nearest_neighbours_Å": {"O–H": 0.98, "Mo–O": 1.73, "Ni–O": 2.06, "Na–O": 2.41}, "neighbours": {"Na": "6 O (4 at 2.41 and 2 at 2.50 Å) [NaO₆ octahedron, angles 78 to 102°; 2 more O at 3.20 Å]", "Ni": "6 O (2 at 2.06 and 4 at 2.07 Å) [NiO₆ octahedron, angles 81 to 99°]", "Mo": "4 O (1 at 1.73, 2 at 1.77 and 1 at 1.82 Å) [MoO₄ tetrahedron]", "O1": "2 H at 0.98 and 1.22 Å (108° apart) and 2 Ni at 2.07 Å (Ni–O–Ni 98°)", "O2": "1 Mo at 1.73 Å and 1 Na at 2.50 Å", "O3": "1 Mo at 1.82 Å and 2 Ni at 2.07 Å", "O4": "1 Mo at 1.77 Å, 1 Ni at 2.06 Å (Mo–O–Ni 116°) and 1 Na at 2.41 Å", "H1": "2 O at 1.22 Å (180° apart)", "H2": "1 O at 0.98 Å, facing 1 O at 1.79 Å (O–H···O 174°)"}, "shortest_distances_of_other_pairs_Å": {"Ni–Ni": 3.13, "Ni–Mo": 3.26, "Na–Mo": 3.52, "Na–Ni": 3.81, "Mo–Mo": 3.89}, "lowest_mixture_of_other_formulas": [{"formula": "NiMoO4", "space_group": "P2/c", "share_of_atoms": 0.5, "formation_energy_eV_per_atom": -1.743, "structure_is_from": "the Materials Project"}, {"formula": "Na2MoO4·2H2O", "space_group": "Pbca", "share_of_atoms": 0.361, "formation_energy_eV_per_atom": -1.669}, {"formula": "Ni(OH)2", "space_group": "P-3m1", "share_of_atoms": 0.139, "formation_energy_eV_per_atom": -1.164, "structure_is_from": "the Materials Project"}], "energy_above_that_mixture_meV_per_atom": -28}, "structure": {"cell": {"a": 9.269, "b": 6.257, "c": 7.585, "beta": 115.86}, "sites": [["Na", "2a", 0, 0, 0], ["Ni", "4f", 0.25, 0.25, 0.5], ["Mo", "4i", 0.4216, 0, 0.2169], ["O", "4i", 0.1457, 0, 0.5803], ["O", "4i", 0.2638, 0, 0.9844], ["O", "4i", 0.3324, 0, 0.3889], ["O", "8j", 0.0416, 0.271, 0.2437], ["H", "2c", 0, 0, 0.5], ["H", "4i", 0.1801, 0, 0.7219]], "relaxed_in": "r²SCAN+U (U = 2.4 eV on Ni and 2.7 eV on Mo)", "before_relaxation": {"source": "a calculated one from the Materials Project", "space_group": "C2/m", "cell": {"a": 9.396, "b": 6.381, "c": 7.69, "beta": 115.98}, "sites": [["Na", "2a", 0, 0, 0], ["Ni", "4f", 0.25, 0.25, 0.5], ["Mo", "4i", 0.4211, 0, 0.217], ["O", "4i", 0.1455, 0, 0.5785], ["O", "4i", 0.2632, 0, 0.9831], ["O", "4i", 0.3308, 0, 0.3885], ["O", "8j", 0.0415, 0.2718, 0.2438], ["H", "2c", 0, 0, 0.5], ["H", "4i", 0.1805, 0, 0.72]]}}, "notes_on_the_results": {"notes": ["Through its 6 O, Na shares corners with 4 Ni and 6 Mo. Through its 6 O, Ni shares edges with 2 Ni, and corners with 2 Na and 4 Mo. Through its 4 O, Mo shares corners with 3 Na and 4 Ni.", "Occupations of the d shells' natural orbitals, out of 1 for each spin, with U = 2.7 eV on Mo and 2.4 eV on Ni: Ni, majority 1.00 × 3, 0.99 × 2 and minority 1.00 × 2, 0.99, 0.14, 0.13; Mo, 0.41, 0.40 × 2, 0.39, 0.38 in both spins."]}, "run_times": {"relaxation_and_ground_state": ["r²SCAN+U single point, 7 runs (18 atoms): from 7 s (45 k-points, light settings) to 22 s (48 k-points, spin-polarised) on 4 vCPUs, summing to 85 s.", "r²SCAN+U single point, 11 runs (spin-polarised): from 7 s (18 atoms, 45 k-points, light settings) to 22 s (36 atoms, 96 k-points) on 16 vCPUs, summing to 2.4 min.", "r²SCAN+U relaxation (18 atoms, 48 k-points, spin-polarised, 6 steps): 22 s on 16 vCPUs (AMD EPYC).", "r²SCAN+U single point with band energies, 2 runs (36 atoms, 96 k-points, spin-polarised): 47 s (bands at 53 k-points) and 62 s (bands at 71 k-points) on 16 vCPUs.", "Together these used 79 vCPU-minutes."]}}